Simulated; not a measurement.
{"fragment": "CH3F", "formula": "CH3F", "face": "Ir(111)", "about": "Part of a network of reactions for the thermal atomic layer deposition of Ir on itself. The slab was cut from the crystal at rev-vdW-DF2's lattice (a = 3.859 Å), and is 11.1 Å thick, with its lowest 67% of atoms held. In rev-vdW-DF2's tests of this slab with Cl, CO and an adatom, a finer k-mesh than the energies' moved an energy of adsorption by up to 0.02 eV (1.0%), a wider cell (where the site was the same) by 0.05 eV (2.3%), and more held layers by 0.06 eV (2.9%), where the percentages are of those energies' mean size.", "method": "Plane-wave PAW DFT. rev-vdW-DF2 made the structures and vibrations, from starts that learned potentials proposed, and r²SCAN+rVV10, optB88-vdW and RPBE are single points on those structures. optB88-vdW is close kin to rev-vdW-DF2, so their agreement shows little, and RPBE has no dispersion, so it binds large fragments too weakly. A star marks what is adsorbed. Each fragment is alone in its cell on a clean face, where a film that grows is crowded and rough. Energies are electronic, with no zero-point energy unless they say so. The slab is Ir96, with its lowest 64 atoms held, in a cell of 1.03 nm² by 30 Å, with a dipole correction. Its k-mesh is 2×2 shifted for structures and 3×3 shifted for energies, which are extrapolated from a Gaussian smearing of 0.2 eV. Each energy had a search for lower electronic states. rev-vdW-DF2's also tested for a magnet, and the other methods have spin only where it found one. Free molecules and solids were relaxed in rev-vdW-DF2 too, in cells and meshes of their own, and each method has one cutoff for them and the slab. Atoms count as bonded within 1.22 times the sum of their covalent radii plus 0.1 Å, and hollows of different stacking aren't told apart. Wavenumbers are with the slab held still, so by the reduced mass the stretch of a bond to one of its atoms is too low, by up to about half where that atom is much the lighter.", "search": "The learned potential PET-MAD relaxed 40 starts, which were made by docking it at random sites. It then tried 16 changes to the lowest. Another learned potential relaxed 96 more starts. DFT relaxed 4 of the proposed structures.", "known_errors": ["Against 9 binding energies of H, O and small molecules on Ru, Rh and Ir, derived from measurements, the mean absolute error was 0.33 eV (29% of the mean size) in rev-vdW-DF2, 0.49 (43%) in r²SCAN+rVV10, 0.33 (29%) in optB88-vdW and 0.29 (25%) in RPBE. In rev-vdW-DF2, all of them were too strong. RPBE's error is mostly that of NH₃ and two alkanes, which it binds too weakly or not at all. In rev-vdW-DF2, 7 differences between them of over 0.2 eV (0.61 on average) were 25% off, and 100% had the right sign. So rev-vdW-DF2 missed our pass mark (0.2 eV and 25%, with differences under 50% off and 85% right in sign). Trends between faces are barely tested. No measured case had a halogen, a precursor or a large ligand, or was on Mo or a compound.", "A random 75 early fragments were searched again, about three times as hard and from another seed. In rev-vdW-DF2 that found a state over 0.1 eV lower (3% of a mean formation energy) in 6 of them, by at most 0.8 eV. The larger ones among them had had about 50 to 65 starts on PET-MAD, where later ones have 112."], "adsorption_energy_eV": {"reaction": "CH3F(g) → CH3F*", "rev-vdW-DF2": -0.23, "r²SCAN+rVV10": -0.34, "optB88-vdW": -0.28, "RPBE": 0.15, "range": "0.49 eV, 196% of their mean size (0.11 eV without RPBE)", "signs": "differ, but only by RPBE's"}, "formation_energy_eV": {"reaction": "CH4(g) + HF(g) → CH3F* + H2(g)", "rev-vdW-DF2": 0.88, "r²SCAN+rVV10": 0.86, "optB88-vdW": 0.79, "RPBE": 1.36, "range": "0.57 eV, 59% of their mean size (0.09 eV without RPBE)", "signs": "agree"}, "desorption": {"about": "Whole, by detailed balance with an ideal gas, assuming that every collision sticks with no barrier, on 15 sites a nm². It may react sooner. The adsorbate's atoms vibrate harmonically on a rigid slab, with imaginary modes and those under 50 cm⁻¹ raised to that, which understates the entropy of what is loosely bound.", "°C": [200, 300, 400], "rev-vdW-DF2_zero_point_change_on_adsorbing_eV": 0.02, "free_energy_of_adsorption_at_10_Pa_eV": {"rev-vdW-DF2": [0.77, 0.96, 1.15], "r²SCAN+rVV10": [0.65, 0.84, 1.03], "optB88-vdW": [0.71, 0.9, 1.09]}, "log10_rate_constant_per_s": {"rev-vdW-DF2": [12.3, 12.5, 12.6], "r²SCAN+rVV10": [11.0, 11.5, 11.8], "optB88-vdW": [11.7, 12.1, 12.2], "range": [1.3, 1.0, 0.8]}, "unbound_at_this_structure_or_too_weakly_bound_for_a_rate_in": ["RPBE"]}, "in_rev-vdW-DF2": {"bonded": "no bond to the slab", "bonds_to_the_slab_Å": "none, and the nearest contact is 2.74 Å", "own_bonds_Å": {"C1–H2": 1.1, "C1–H3": 1.1, "C1–H4": 1.1, "C1–F5": 1.41}, "bader_charge_e": -0.02, "bader_charges_e": {"C1": 0.52, "H2": 0.04, "H3": 0.04, "H4": 0.04, "F5": -0.65}, "work_function_eV": {"clean": 5.75, "with_it": 5.23}, "largest_move_of_a_slab_atom_Å": 0.01, "wavenumbers_cm-1": "33 48 52 72 97 131 959 1144 1145 1417 1428 1429 2939 3023 3044", "structure_Å": "C1 0.00 0.00 3.43; H2 0.19 -0.11 4.50; H3 -0.04 1.06 3.14; H4 -0.93 -0.51 3.14; F5 1.08 -0.61 2.74"}, "run_times": ["a search for a fragment's poses with the learned potential PET-MAD (101 atoms): 223 s on 16 vCPUs (AMD EPYC).", "relaxations with a learned potential, and not DFT (101 atoms): 11 s on one shared H100.", "rev-vdW-DF2 relaxation of a slab, 5 runs (96 to 101 atoms): 58 to 371 s each on 16 vCPUs (AMD EPYC).", "rev-vdW-DF2 single point on a slab, with a search for lower electronic states, 3 runs (96 to 101 atoms): 37 to 759 s each on 16 vCPUs (AMD EPYC).", "r²SCAN+rVV10 single point on a slab, with a search for lower electronic states, 2 runs (96 to 101 atoms): 276 to 400 s each on 16 vCPUs (AMD EPYC).", "optB88-vdW single point on a slab, with a search for lower electronic states, 2 runs (96 to 101 atoms): 70 to 118 s each on 16 vCPUs (AMD EPYC).", "RPBE single point on a slab, with a search for lower electronic states, 2 runs (96 to 101 atoms): 52 to 102 s each on 16 vCPUs (AMD EPYC).", "rev-vdW-DF2 force constants of an adsorbate by finite differences in the DFT code (101 atoms): 1,160 s on 16 vCPUs (AMD EPYC)."]}